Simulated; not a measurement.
{"formula": "Sr2YZrO6", "space_group": "P2_1/c", "property": "phonon spectrum", "method": {"name": "harmonic phonons by finite displacements in r²SCAN", "program": "The DFT code for the forces and phonopy 4.13 for the interpolation, with our own scripts for the force constants and sums", "known_error": "In our tests on crystals that r²SCAN makes magnetic metals, the highest optical frequency at Γ, without any longitudinal shift, was typically 4% from the measured one and at worst 19% (12 crystals), but it gave a stable ferromagnet (hcp Co) a large imaginary mode in two programs."}, "notes": ["The force constants are from frozen waves at 8 distinct wavevectors, on a superlattice that is at least 11 Å across. The softest waves were calculated again with more k-points.", "The electrons are smeared by 0.15 eV, which weakens any anomaly that comes from the Fermi surface.", "The sums over the modes are given whether or not the crystal survives to each temperature, and leave out anharmonicity, thermal expansion, the electrons' part and the spins' part.", "The k-points can move a metal's low modes far: in our tests a denser mesh raised one by half in one metal, and made a large imaginary one real in another.", "The spectrum is that of this magnetic state, and weak moments that the real metal lacks could hide an instability.", "An instability that the Fermi surface causes between the calculated wavevectors could be missed, as could a weak one to a uniform strain.", "The Debye temperature is that of a Debye spectrum with the same mean frequency, and can lie far from the usual one, which rests on the sound waves.", "The dispersion's lines are in the reciprocal axes of the conventional cell, and run from Γ up to the wave that doubles the primitive cell. A point with * is interpolated, which is least sure for the lowest branches, and can make a real mode imaginary.", "Wavevectors q are in the reciprocal axes of the conventional cell.", "The remaining notes are on the crystal's structure and ground state.", "r²SCAN can give a metal moments that are too large, or that the real one lacks, and can choose the wrong order."], "caution": "Some of these results are doubtful; see the notes after them.", "structure": {"cell": {"a": 5.877, "b": 6.015, "c": 10.232, "beta": 125.09}, "sites": [["Sr", "4e", 0.2622, 0.0441, 0.7482], ["Y", "2a", 0, 0, 0], ["Zr", "2d", 0.5, 0, 0.5], ["O", "4e", 0.1642, 0.0343, 0.2593], ["O", "4e", 0.2645, 0.7012, 0.0482], ["O", "4e", 0.3548, 0.2195, 0.0534]], "relaxed_in": "r²SCAN", "starting_structure": "a calculated one from the Alexandria database"}, "values": {"has_imaginary_modes": false, "highest_frequency_cm-1": 700, "optical_frequencies_at_gamma_cm-1": [65, 74, 92, 92, 98, 104, 109, 110, 116, 117, 118, 118, 126, 132, 140, 144, 147, 149, 150, 154, 174, 177, 184, 186, 193, 195, 210, 219, 222, 236, 237, 258, 267, 268, 277, 286, 287, 293, 308, 314, 322, 360, 366, 374, 408, 443, 450, 460, 460, 466, 476, 504, 508, 509, 558, 648, 700], "frequencies_at_zone_boundary_cm-1": {"q = (1/2, 1/2, 1/2)": [37, 37, 55, 55, 90, 90, 96, 96, 104, 104, 107, 107, 112, 112, 131, 131, 136, 136, 146, 146, 164, 164, 176, 176, 183, 183, 200, 200, 211, 211, 220, 220, 237, 237, 252, 252, 283, 283, 298, 298, 298, 298, 322, 322, 328, 328, 405, 405, 446, 446, 457, 457, 462, 462, 504, 504, 572, 572, 642, 642], "q = (0, 1/2, 1/2)": [52, 52, 65, 65, 86, 86, 88, 88, 104, 104, 108, 108, 125, 125, 141, 141, 147, 147, 153, 153, 159, 159, 169, 169, 171, 171, 186, 186, 204, 204, 215, 215, 237, 237, 252, 252, 287, 287, 304, 304, 312, 312, 335, 335, 340, 340, 362, 362, 467, 467, 479, 479, 484, 484, 494, 494, 556, 556, 616, 616], "q = (0, 0, 1/2)": [56, 56, 60, 60, 81, 81, 91, 91, 103, 103, 108, 108, 118, 118, 126, 126, 140, 140, 144, 144, 156, 156, 169, 169, 178, 178, 189, 189, 192, 192, 205, 205, 231, 231, 266, 266, 274, 274, 284, 284, 296, 296, 334, 334, 351, 351, 391, 391, 456, 456, 468, 468, 482, 482, 506, 506, 516, 516, 672, 672], "q = (1/2, 1/2, 0)": [56, 56, 71, 71, 84, 84, 90, 90, 93, 93, 100, 100, 119, 119, 134, 134, 145, 145, 158, 158, 164, 164, 172, 172, 180, 180, 184, 184, 209, 209, 222, 222, 232, 232, 253, 253, 280, 280, 292, 292, 302, 302, 312, 312, 370, 370, 379, 379, 454, 454, 458, 458, 479, 479, 490, 490, 581, 581, 624, 624], "q = (1/2, 0, 1/2)": [62, 62, 72, 72, 77, 77, 88, 88, 94, 94, 104, 104, 121, 121, 128, 128, 135, 135, 153, 153, 160, 160, 163, 163, 174, 174, 191, 191, 194, 194, 217, 217, 228, 228, 265, 265, 277, 277, 294, 294, 307, 307, 319, 319, 354, 354, 385, 385, 448, 448, 469, 469, 489, 489, 496, 496, 555, 555, 637, 637], "q = (1/2, 0, 0)": [66, 68, 68, 74, 75, 76, 85, 91, 91, 97, 106, 116, 120, 120, 133, 134, 136, 141, 147, 149, 150, 160, 163, 164, 170, 176, 188, 188, 190, 202, 206, 219, 239, 254, 258, 261, 275, 281, 302, 304, 306, 306, 328, 333, 343, 345, 365, 378, 462, 469, 472, 477, 485, 487, 492, 494, 563, 563, 616, 618], "q = (0, 1/2, 0)": [70, 70, 78, 78, 82, 82, 90, 90, 94, 94, 105, 105, 116, 116, 134, 134, 146, 146, 154, 154, 159, 159, 174, 174, 176, 176, 178, 178, 203, 203, 219, 219, 232, 232, 253, 253, 271, 271, 291, 291, 311, 311, 340, 340, 353, 353, 370, 370, 449, 449, 476, 476, 488, 488, 494, 494, 548, 548, 635, 635]}, "dispersion_cm-1": {"(ζ, 0, 0)": {"ζ = 0": [0, 0, 0, 65, 74, 92, 92, 98, 104, 109, 110, 116, 117, 118, 118, 126, 132, 140, 144, 147, 149, 150, 154, 174, 177, 184, 186, 193, 195, 210, 219, 222, 236, 237, 258, 267, 268, 277, 286, 287, 293, 308, 314, 322, 360, 366, 374, 408, 443, 450, 460, 460, 466, 475, 504, 508, 509, 558, 648, 700], "ζ = 1/4*": [46, 50, 63, 75, 85, 85, 92, 95, 97, 101, 104, 106, 114, 125, 125, 132, 133, 140, 143, 148, 156, 157, 163, 170, 173, 175, 181, 185, 196, 205, 209, 220, 229, 239, 262, 267, 273, 275, 284, 288, 292, 313, 322, 329, 355, 359, 380, 389, 455, 458, 463, 466, 475, 499, 500, 501, 509, 559, 635, 671], "ζ = 1/2": [66, 68, 68, 74, 75, 76, 85, 91, 91, 97, 106, 116, 120, 120, 133, 134, 136, 141, 147, 149, 150, 160, 163, 164, 170, 176, 188, 188, 190, 202, 206, 219, 239, 254, 258, 261, 275, 281, 302, 304, 306, 306, 328, 333, 343, 345, 365, 378, 462, 469, 472, 477, 485, 487, 492, 494, 563, 563, 616, 618]}, "(0, ζ, 0)": {"ζ = 0": [0, 0, 0, 65, 74, 92, 92, 98, 104, 109, 110, 116, 117, 118, 118, 126, 132, 140, 144, 147, 149, 150, 154, 174, 177, 184, 186, 193, 195, 210, 219, 222, 236, 237, 258, 267, 268, 277, 286, 287, 293, 308, 314, 322, 360, 366, 374, 408, 443, 450, 460, 460, 466, 475, 504, 508, 509, 558, 648, 700], "ζ = 1/4*": [46, 47, 74, 81, 81, 88, 89, 90, 100, 101, 102, 106, 114, 116, 126, 133, 143, 143, 145, 147, 154, 159, 165, 174, 174, 181, 182, 186, 204, 204, 222, 222, 229, 233, 252, 263, 269, 275, 290, 292, 294, 299, 330, 335, 358, 363, 367, 394, 445, 453, 466, 468, 477, 487, 500, 502, 504, 568, 629, 680], "ζ = 1/2": [70, 70, 78, 78, 82, 82, 90, 90, 94, 94, 105, 105, 116, 116, 134, 134, 146, 146, 154, 154, 159, 159, 174, 174, 176, 176, 178, 178, 203, 203, 219, 219, 232, 232, 253, 253, 271, 271, 291, 291, 311, 311, 340, 340, 353, 353, 370, 370, 449, 449, 476, 476, 488, 488, 494, 494, 548, 548, 635, 635]}, "(0, 0, ζ)": {"ζ = 0": [0, 0, 0, 65, 74, 92, 92, 98, 104, 109, 110, 116, 117, 118, 118, 126, 132, 140, 144, 147, 149, 150, 154, 174, 177, 184, 186, 193, 195, 210, 219, 222, 236, 237, 258, 267, 268, 277, 286, 287, 293, 308, 314, 322, 360, 366, 374, 408, 443, 450, 460, 460, 466, 475, 504, 508, 509, 558, 648, 700], "ζ = 1/4*": [31, 33, 52, 73, 76, 85, 90, 96, 102, 109, 109, 111, 113, 114, 121, 129, 131, 141, 147, 149, 151, 152, 158, 173, 176, 182, 188, 190, 198, 203, 209, 215, 230, 234, 265, 265, 270, 277, 282, 290, 293, 306, 321, 323, 355, 366, 375, 404, 453, 454, 459, 468, 472, 476, 502, 507, 508, 546, 655, 692], "ζ = 1/2": [56, 56, 60, 60, 81, 81, 91, 91, 103, 103, 108, 108, 118, 118, 126, 126, 140, 140, 144, 144, 156, 156, 169, 169, 178, 178, 189, 189, 192, 192, 205, 205, 231, 231, 266, 266, 274, 274, 284, 284, 296, 296, 334, 334, 351, 351, 391, 391, 456, 456, 468, 468, 482, 482, 506, 506, 516, 516, 672, 672]}}, "density_of_states": {"bin_width_cm-1": 40, "percent_of_modes": [0, 7, 15, 13, 13, 8, 6, 8, 5, 4, 0, 8, 6, 1, 2, 2, 1, 0]}, "mean_frequency_cm-1": 256, "mean_frequency_by_element_cm-1": {"Sr": 119, "Y": 168, "Zr": 145, "O": 334}, "debye_temperature_of_the_mean_frequency_K": 491, "widest_gap_cm-1": 35, "branch_groups": [{"branches": 48, "range_cm-1": [0, 408], "kinetic_energy_percent": {"O": 51, "Sr": 25, "Y": 12, "Zr": 12}}, {"branches": 10, "range_cm-1": [443, 581], "kinetic_energy_percent": {"O": 98}}, {"branches": 2, "range_cm-1": [616, 700], "kinetic_energy_percent": {"O": 100}}], "zero_point_energy_meV_per_atom": 47.6, "vibrational_free_energy_meV_per_atom": {"50 K": 47, "100 K": 45, "200 K": 30, "298 K": 7, "600 K": -104, "1000 K": -308}, "vibrational_entropy_J_per_K_mol_atoms": {"50 K": 2.4, "100 K": 8.1, "200 K": 18.6, "298 K": 26.6, "600 K": 42.7, "1000 K": 55.1}, "isochoric_heat_capacity_J_per_K_mol_atoms": {"50 K": 5.1, "100 K": 11.7, "200 K": 18.6, "298 K": 21.4, "600 K": 23.9, "1000 K": 24.6}, "isochoric_specific_heat_at_298_K_J_per_g_K": 0.475, "mean_on_site_force_constant_N_per_m": {"Sr": 85, "Y": 175, "Zr": 143, "O": 127}, "rms_displacement_along_one_axis_at_298_K_Å": {"Sr": 0.097, "Y": 0.076, "Zr": 0.086, "O": 0.108}, "rms_displacement_along_one_axis_at_0_K_Å": {"Sr": 0.044, "Y": 0.037, "Zr": 0.04, "O": 0.065}, "rms_displacement_by_axis_at_298_K_Å": {"Sr": {"a": 0.094, "b": 0.091, "c": 0.101}, "Y": {"a": 0.076, "b": 0.073, "c": 0.078}, "Zr": {"a": 0.085, "b": 0.081, "c": 0.085}, "O": {"a": 0.102, "b": 0.105, "c": 0.111}}}, "ground_state": {"method": "r²SCAN", "program": "dft", "energy_above_hull_meV_per_atom": 108, "magnetic_order": "ferromagnetic"}, "notes_on_the_results": {"notes": ["The zone's boundary is listed only where a wave doubles the cell. The softest mode there has 47% of its kinetic energy on Sr, 23% on O, 16% on Y and 13% on Zr. O moves furthest.", "It's calculated as a metal, without LO–TO splitting, so if the real crystal has a gap, the top of each band of modes may be too low.", "The forces are those of its calculated ferromagnetic order at 0 K.", "The remaining notes are on the crystal's structure and ground state.", "The crystal's carriers and moments are those of holes in its anions' p bands. A functional without exact exchange spreads such holes too far, and so can a hybrid on the same symmetric structure. A real crystal would probably trap them, on single anions or in bonds between two, and not be a magnetic metal."]}, "run_times": {"this_property": ["r²SCAN single point, 164 runs (spin-polarised): from 41 s (20 atoms, 192 k-points) to 8.1 min (40 atoms, 128 k-points) on 16 vCPUs, summing to 8.2 h.", "phonopy, phonon spectrum and thermal properties from given force constants (20 atoms): 2 s on 4 vCPUs (AMD EPYC).", "phonopy, phonon density of states from given force constants (20 atoms): 1 s on 4 vCPUs (AMD EPYC).", "phonopy, phonon dispersion from given force constants (20 atoms): 2 s on 4 vCPUs (AMD EPYC).", "Together these used 132 vCPU-hours."]}}